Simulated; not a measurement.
{"formula": "CsNpGeI6", "space_group": "C2", "property": "magnetic ground state among collinear orders", "method": {"name": "r²SCAN+U (U = 1 eV on Np)", "program": "dft", "known_error": "Our tests don't give its error for the magnetic order of a compound of Np or Pu, and it can choose the wrong order, or give one to a crystal that really has none."}, "notes": ["The moments are spins alone, and a site's is that within a sphere whose radius is about 0.4 of its atom's shortest bond.", "The values with spin–orbit coupling rest on a further run, with no atom moved and the spins started along c. All the others leave it out. A small change in an actinide's spin doesn't show that the coupling matters little.", "The moments on neptunium are the spins alone, without the orbital moment, which opposes the spin and is usually as large or larger. The real moments on neptunium, and their order, may be quite different, or they may vanish.", "With spin–orbit coupling a gap in r²SCAN+U is usually too narrow, so it needn't be nearer the real one than the gap without."], "caution": "Some of these results are doubtful; see the notes after them.", "values": {"magnetic_order": "ferromagnetic", "kind_of_order_is_decided_in_this_method": false, "net_moment_μB_per_formula_unit": 4.0, "magnetisation_T": 0.099, "site_moments_μB": {"Np": 3.87}, "with_spin_orbit": {"sizes_of_spin_moments_μB": {"Np": 3.74}, "net_spin_moment_μB_per_formula_unit": 3.89}, "without_it_on_the_same_k_points": {"sizes_of_spin_moments_μB": {"Np": 3.87}, "net_spin_moment_μB_per_formula_unit": 4.0}, "list_of_orders": [{"order": "parallel spins", "energy_meV_per_magnetic_atom": 0}, {"order": "spins opposed in none of the Np–Np pairs at 7.91 Å and all at 8.63 Å", "energy_meV_per_magnetic_atom": 0.0}, {"order": "spins opposed in all of the Np–Np pairs at 7.91 Å and all at 8.63 Å", "energy_meV_per_magnetic_atom": 0.1}, {"order": "spins opposed in all of the Np–Np pairs at 7.91 Å and none at 8.63 Å", "energy_meV_per_magnetic_atom": 0.1}]}, "structure": {"cell": {"a": 7.991, "b": 13.642, "c": 8.632, "beta": 89.87}, "sites": [["Cs", "2a", 0, 0, 0], ["Np", "2b", 0, 0.3321, 0.5], ["Ge", "2b", 0, 0.6665, 0.5], ["I", "4c", 0.1364, 0.5046, 0.2963], ["I", "4c", 0.1754, 0.815, 0.2987], ["I", "4c", 0.1961, 0.181, 0.2942]], "relaxed_in": "r²SCAN+U (U = 1 eV on Np)", "starting_structure": "a calculated one from the Alexandria database"}, "ground_state": {"method": "r²SCAN+U", "program": "dft", "energy_above_hull_meV_per_atom": 25}, "notes_on_the_results": {"notes": ["By their coarse meshes of k-points, the list's energies can be several meV off.", "The magnetic order is undecided, since the lowest states are too close to rank with confidence. One of them has opposed spins and no net moment, and the values are for another. The spins lie 7.9 Å or more apart and hardly couple, so they would be paramagnetic at all but the lowest temperatures.", "This is the lowest state found from six collinear starts. The list's distances and energies, per Np, are from rougher runs with fewer k-points, on the structure relaxed from parallel spins. With the full k-points, and relaxed only where that promised a gain, the best other state lies within 0.1 meV per Np of it. In the rougher runs, an opposed order at +0.1 meV per Np has a gap in r²SCAN+U that is 0.07 eV wider than parallel spins'. The list leaves out further states, from +0.1 up.", "The electrons with a U may settle in several states, and this is the lowest that a search found in this cell. An order of f orbitals can distort a crystal far more here than it really does."]}}